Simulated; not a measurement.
{"formula": "RbKCdCl4", "space_group": "I4mm", "property": "Bader charges", "method": {"name": "r²SCAN+rVV10, with Bader's analysis of the density", "program": "our DFT code", "known_error": "In our tests on over 100 crystals, our DFT code's and VASP's mean charges of an element differed by 0.01 e in the median, and by about 0.3 e at most, in perchlorates, where our DFT code's match a calculation with all the electrons."}, "notes": ["A Bader charge is not an oxidation state: in a salt it's usually smaller, and in an alloy it also counts how the atoms share the space.", "Our own script averages the atoms' charges, and gives any maximum of the density on a bond between two like atoms of a non-metal or metalloid to those atoms.", "The remaining notes are on the crystal's structure and ground state.", "The gap of a halide in r²SCAN+rVV10 is typically 25 to 35% too narrow, by our tests."], "values": {"mean_charges_e": {"Rb": 0.88, "K": 0.89, "Cd": 1.22, "Cl": -0.75}, "mean_basin_volumes_Å3": {"Rb": 28.8, "K": 23.3, "Cd": 15.0, "Cl": 33.9}}, "structure": {"cell": {"a": 5.157, "c": 15.826}, "sites": [["Rb", "2a", 0, 0, 0], ["K", "2a", 0, 0, 0.2773], ["Cd", "2a", 0, 0, 0.6378], ["Cl", "2a", 0, 0, 0.4737], ["Cl", "2a", 0, 0, 0.8015], ["Cl", "4b", 0, 0.5, 0.1418]], "relaxed_in": "r²SCAN+rVV10", "starting_structure": "a calculated one from the Alexandria database"}, "ground_state": {"method": "r²SCAN+rVV10", "program": "our DFT code", "energy_above_hull_meV_per_atom": 37, "magnetic_order": "none"}, "notes_on_the_results": {"notes": ["The basins leave out 4% of the cell, where the density is under 0.001 electrons per bohr³."]}, "run_times": {"this_property": ["Our DFT code, r²SCAN+rVV10 single point with Bader charges (7 atoms, 200 k-points): 22 s on 4 vCPUs (Intel Xeon)."]}}